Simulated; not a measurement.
{"formula": "HgNO2", "space_group": "P2_1/c", "property": "electric field gradients and quadrupole couplings", "method": {"name": "r²SCAN+rVV10", "program": "dft", "known_error": "These runs use's own PAW data, which differ from the ground state's."}, "notes": ["The gradients are for atoms at rest. Vzz is the tensor's principal value of largest size. A coupling is the size of eQVzz/h, for the isotope's tabulated quadrupole moment Q (Stone, IAEA, INDC(NDS)-0833, 2021). A site's number counts its element's sites in the structure's order.", "Spin–orbit coupling is left out, which can move the gradients at and beside Hg. In our tests it moved some heavy elements' by next to nothing, and Bi's in Bi₂Se₃ by over half.", "We haven't compared a gradient at Hg with measurement, so the known error doesn't cover it.", "The remaining notes are on the crystal's structure and ground state.", "In a crystal of molecules, the gap in r²SCAN+rVV10 was typically 35 to 45% narrower than by G₀W₀ in our tests."], "values": {"sites": {"Hg": {"Vzz_1e21_V_per_m2": -48.8, "asymmetry": 0.13, "Vzz_axis": "towards a neighbouring O", "isotope": "201Hg", "quadrupole_coupling_size_MHz": 456, "highest_NQR_line_MHz": 229}, "N": {"Vzz_1e21_V_per_m2": -11.6, "asymmetry": 0.32, "isotope": "14N", "quadrupole_coupling_size_MHz": 5.73, "highest_NQR_line_MHz": 4.76}, "O1": {"Vzz_1e21_V_per_m2": -18.9, "asymmetry": 0.43, "isotope": "17O", "quadrupole_coupling_size_MHz": 11.7, "highest_NQR_line_MHz": 3.4}, "O2": {"Vzz_1e21_V_per_m2": 14.4, "asymmetry": 0.77, "isotope": "17O", "quadrupole_coupling_size_MHz": 8.92, "highest_NQR_line_MHz": 2.45}}}, "structure": {"cell": {"a": 4.144, "b": 10.736, "c": 6.094, "beta": 108.64}, "sites": [["Hg", "4e", 0.1505, 0.0844, 0.1447], ["N", "4e", 0.3143, 0.711, -0.0022], ["O", "4e", 0.2302, 0.6064, 0.0411], ["O", "4e", 0.3845, 0.2434, 0.3884]], "relaxed_in": "r²SCAN+rVV10", "starting_structure": "a calculated one from the Materials Project"}, "ground_state": {"method": "r²SCAN+rVV10", "program": "dft", "energy_above_hull_meV_per_atom": 147, "magnetic_order": "none"}, "notes_on_the_results": {"notes": ["Among the atoms of Hg, Vzz lies along 2 different directions."]}, "run_times": {"this_property": ["r²SCAN+rVV10 single point with electric field gradients (16 atoms, 140 k-points): 20 s on 4 vCPUs (Intel Xeon)."]}}